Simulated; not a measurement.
{"formula": "EuCO3", "space_group": "Pnma", "property": "band gap and magnetic moments under pressure", "method": {"name": "r²SCAN, from cells of slightly less and more volume with the shape and atoms relaxed, at 0 K", "program": "dft", "known_error": "In our tests of r²SCAN on nine mostly stiff crystals without moments, the gap's dE/d ln V was on average 1.0 eV from the measured one and its dE/dP 7 meV per GPa, though a soft crystal's error per GPa can be many times that, and those tests say nothing of a magnet's slopes."}, "notes": ["The remaining notes are on the crystal's structure and ground state.", "r²SCAN can make the volume of a compound of divalent Eu 5% too small.", "Going by its formulas, the lowest mixture of competing phases holds more trivalent Eu than the crystal does. r²SCAN binds that ion too weakly, and so puts the crystal too low against that mixture, by up to about 120 meV per atom.", "r²SCAN puts europium's filled 4f states too high, so the real gap may be much wider than r²SCAN's.", "r²SCAN can choose the wrong magnetic order, or give one to a crystal that really has none."], "caution": "The crystal's structure or ground state is in some doubt; see the notes after the results.", "values": {"gap_slope_with_pressure_meV_per_GPa": -61.1, "gap_slope_with_log_volume_eV": 3.85, "least_direct_gap_slope_with_log_volume_eV": 3.85, "log_moment_slope_with_log_volume": 0.0, "hydrostatic_bulk_modulus_GPa": 63.0}, "structure": {"cell": {"a": 5.95, "b": 5.102, "c": 8.443}, "sites": [["Eu", "4c", 0.2448, 0.25, 0.0842], ["C", "4c", 0.0863, 0.25, 0.7426], ["O", "4c", 0.0955, 0.25, 0.5903], ["O", "8d", 0.0872, 0.0314, 0.8192]], "relaxed_in": "r²SCAN", "starting_structure": "a calculated one from the Materials Project"}, "ground_state": {"method": "r²SCAN", "program": "dft", "energy_above_hull_meV_per_atom": 0, "band_gap_eV": 0.44, "magnetic_order": "ferromagnetic"}, "notes_on_the_results": {"notes": ["With 2% less and more volume (steps of 0.02 in ln V), and the shape and atoms relaxed, in the same magnetic order, the pressure changes by +1.31 and −1.21 GPa, which is a bulk modulus of 63.0 GPa. Each 1% of volume changes a by 0.61%, b by 0.19% and c by 0.20%.", "The r²SCAN gap changes by −75 meV when squeezed and by +79 meV when stretched, so dE/d ln V is 3.85 eV and dE/dP is −61.1 meV per GPa.", "The gap stays direct, so the least direct gap has nearly the same slope.", "The integral of the spin density's size, which is 1.42 μB per atom, changes by 0.00% when squeezed and by 0.00% when stretched, so d ln m/d ln V is 0.00. The net moment doesn't change.", "The remaining notes are on the crystal's structure and ground state.", "Learned potentials relaxed some other structures of this formula and put them higher, and DFT didn't calculate them, so one may still be lower."]}, "run_times": {"this_property": ["r²SCAN relaxation in a fixed cell, 6 runs (20 atoms, 160 k-points, spin-polarised): from 19 s (1 step) to 56 s (5 steps) on 16 vCPUs (AMD EPYC), summing to 3.8 min.", "r²SCAN single point with band energies, 3 runs (20 atoms, 160 k-points, bands at 45 k-points, spin-polarised): 23 to 32 s each on 16 vCPUs (AMD EPYC), summing to 85 s.", "Together these used 83 vCPU-minutes."]}}